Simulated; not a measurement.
{"formula": "CsAu", "space_group": "Pm-3m", "property": "the band gap in the modified Becke–Johnson potential, a semilocal stand-in for a hybrid", "method": {"name": "the mBJ potential, starting from the crystal as relaxed in r²SCAN", "program": "VASP 6.6.1", "run_in": "mBJ", "in_general": "Tran and Blaha's potential (2009) is made for gaps. It is self-consistent on the ground state's structure and magnetic order, without spin–orbit coupling. In our tests against measured gaps, it erred by 0.2 eV without bias for 29 common s–p semiconductors, where r²SCAN was 0.55 too low. mBJ averaged 0.7 too low for wide-gap insulators, 0.4 for empty d shells and 1.3 for copper(I). Open d shells can be far off. VASP gives the potential and its levels, and our own scripts find the band edges.", "caveats": ["The authors of mBJ fitted its two parameters to the measured band gaps of 23 solids, and this crystal may have been among them."]}, "values": {"band_gap_in_mBJ_in_eV": 1.14, "excess_of_the_least_direct_gap_over_the_band_gap_in_mBJ_in_eV": 0.35}, "structure": {"cell": {"a": 4.274}, "sites": [["Cs", "1a", 0, 0, 0], ["Au", "1b", 0.5, 0.5, 0.5]], "relaxed_in": "r²SCAN", "starting_structure": "a measured one from the Crystallography Open Database"}, "notes_on_the_results": {"notes": ["Band gap in mBJ, by VASP, on the structure that r²SCAN gave: 1.14 eV, indirect, from R to X. The least direct gap is 1.48 eV, at R.", "The potential's strength c, which follows from the cell's mean of |∇ρ|/ρ, is 1.27. Becke and Johnson's own potential has c = 1.", "Band gap in r²SCAN itself, by our DFT code in the ground state: 1.32 eV, indirect, from R to X."]}, "run_times": {"this_calculation": ["VASP, mBJ ground state and band-edge search (2 atoms, 108 k-points): 71 s on 16 vCPUs (AMD EPYC)."]}}